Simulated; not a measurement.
{"formula": "BaSiAs2", "space_group": "C2/c", "property": "effective masses", "method": {"name": "r²SCAN+rVV10 without spin–orbit coupling or phonons, as the bare bands' conductivity masses, averaged over each edge's carriers at 300 K", "program": "The DFT code and BoltzTraP2 26.3.1", "known_error": "In our tests against HSE06 with spin–orbit coupling, r²SCAN's mean masses were 8% off for the electrons of 12 semiconductors and 13% off for the holes of nine, which were mostly too light."}, "notes": ["A carrier's mass is the harmonic mean over directions.", "The distance to the next band is the least at one k-point, among the states within 0.1 eV of the edge.", "Coordinates of k are in the reciprocal axes of the conventional cell."], "caution": "Some of these results are doubtful; see the notes after them.", "structure": {"cell": {"a": 10.766, "b": 10.767, "c": 15.131, "beta": 100.21}, "sites": [["Ba", "8f", 0.0358, 0.1869, 0.3966], ["Ba", "8f", 0.2159, 0.4367, 0.1121], ["Si", "8f", 0.1029, 0.1881, 0.6654], ["Si", "8f", 0.1455, 0.4369, 0.8332], ["As", "4e", 0, 0.4265, 0.25], ["As", "4e", 0, 0.9478, 0.25], ["As", "8f", 0.0465, 0.313, 0.93], ["As", "8f", 0.2053, 0.061, 0.5713], ["As", "8f", 0.2396, 0.1875, 0.251]], "relaxed_in": "r²SCAN+rVV10", "starting_structure": "a calculated one from the Alexandria database"}, "values": {"electron_mass_mₑ": 0.4, "electron_masses_by_direction_mₑ": {"at 3° from the normal to the ab plane": 0.84, "across that direction": 0.31}, "electron_density_of_states_mass_mₑ": 0.42, "effective_density_of_conduction_states_at_300_K_per_cm3": 6.8e+18, "conduction_bottom_at": "Γ", "distance_to_the_next_conduction_band_eV": 0.25, "hole_mass_mₑ": 1.4, "hole_masses_by_direction_mₑ": {"along b": 1.1, "at 3° from the normal to the bc plane": 1.1, "at 3° from c": 5.0}, "hole_density_of_states_mass_mₑ": 4.4, "effective_density_of_valence_states_at_300_K_per_cm3": 2.3e+20, "valence_top_at": "near k = (0.2, 0.19, −0.1)", "distance_to_the_next_valence_band_eV": 0.0}, "ground_state": {"method": "r²SCAN+rVV10", "program": "dft", "energy_above_hull_meV_per_atom": 0, "magnetic_order": "none"}, "notes_on_the_results": {"notes": ["With spin–orbit coupling the valence top is at Γ, so the holes' masses may differ from these.", "The remaining notes are on the crystal's structure and ground state.", "At its size, the gap in r²SCAN+rVV10 is typically 20 to 40% too narrow, by our tests, and can be under half the real one."]}, "run_times": {"this_property": ["r²SCAN+rVV10 single point with band energies, 7 runs (32 atoms, 30 k-points): from 12 s (bands at 1 k-point) to 3.3 min (bands at 320 k-points) on 16 vCPUs (AMD EPYC), summing to 12 min.", "BoltzTraP2, band interpolation and Boltzmann transport (32 atoms, 10 bands, 690 irreducible k-points): 15 s on 4 vCPUs (AMD EPYC).", "Together these used 3.2 vCPU-hours."]}}